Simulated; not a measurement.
{"formula": "WMoSe4", "space_group": "P-6m2", "property": "point defect", "of": {"defect": "Se on W's site"}, "method": {"name": "DD-RSH-CAM supercell at one k-point, with the atoms held where r²SCAN+rVV10 left them after a search in PBEsol, and corrected for its size", "program": "VASP 6.6.1, with our DFT code for the band gap and the permittivities, and pydefect 0.10.1 for the correction", "known_error": "This sort of defect wasn't checked systematically, but donors' levels deeper than 0.1 eV were 0.4 eV from measured ones on average, and anion vacancies' 0.2 eV."}, "notes": ["Charges from +2 to −2 were calculated, in a supercell of 54 atoms whose images lie 9.9 Å apart. There, at one mean-value k-point, away from Γ, VASP relaxed 18 defect structures with PBEsol, and then, with r²SCAN+rVV10, the best at each charge that the defect held. A relaxation stops, often at its first step in the second functional, once it is predicted to gain under 4 meV more in the first or 8 meV in the second, and that gain is counted. One that runs out of steps may have up to 50 meV left. The size correction (after Kumagai and Oba) uses a static permittivity of 6.6 to 15.5 by axis.", "Only the nearest neighbours are listed, so longer bonds may be left out."], "caution": "Some of these results are doubtful; see the notes after them.", "values": {"host_band_gap_eV": 1.4, "stable_charges": [0, -1], "further_charges_may_be_stable": true, "transition_levels": [{"charges": "0/-1", "above_valence_band_eV": 0.97, "below_conduction_band_eV": 0.44}]}, "structure": {"cell": {"a": 3.302, "c": 13.122}, "sites": [["W", "1a", 0, 0, 0], ["Mo", "1d", "1/3", "2/3", 0.5], ["Se", "2g", 0, 0, 0.3736], ["Se", "2h", "1/3", "2/3", 0.1269]], "relaxed_in": "r²SCAN+rVV10", "starting_structure": "a calculated one from the Alexandria database"}, "ground_state": {"method": "r²SCAN+rVV10", "program": "our DFT code", "energy_above_hull_meV_per_atom": 1, "magnetic_order": "none"}, "notes_on_the_results": {"notes": ["VASP then ran DD-RSH-CAM on five of the defect's structures and on the perfect cell, with the atoms held. Those are the states that were stable in r²SCAN or might become so, and the hybrid hasn't tested any other charge. The valence-band top is the perfect cell's highest level, moved by r²SCAN's step from its k-point to the true top, and the gap of 1.4 eV is DD-RSH-CAM's by our DFT code. These values leave out spin–orbit coupling, which narrows the ground state's gap by 0.06 eV. DD-RSH-CAM's share of exact exchange falls from 100% at short range to 8% at long range, which is the inverse of the crystal's electronic permittivity, and is half way between at 0.4 Å. Where a band edge is made of d levels whose shell isn't full, DD-RSH-CAM's gap can be far too wide: by 1 to 3 eV in the monoxides from MnO to NiO (Liu et al., 2020, J. Phys.: Condens. Matter 32, 015502). In our tests it is 0.7 eV too wide in TiO₂, whose shell is empty, and in LiCoO₂, whose cobalt has no moment, it is 6.5 eV where HSE06 gives 4.2.", "A carrier is widely spread in the hybrid. In so small a cell its exchange with itself and the size correction then make its level too deep, so that isn't settled.", "A charge of +1 isn't counted, since its last carriers are probably the band's own, which only so small a cell holds near the defect.", "As the Fermi level rises through the gap, the defect's charge seems to go from +1 to 0, then −1. (+1/0) isn't settled, and came out 0.13 eV above the valence-band top and 1.28 eV below the conduction-band bottom. (0/−1) lies 0.97 eV above the valence-band top and 0.44 eV below the conduction-band bottom.", "Counting from the valence-band top, the study from r²SCAN+rVV10's energies, in HSE06's gap of 1.4 eV, has (0/−1) at 0.88 eV; (−1/−2) at 1.36 eV. That puts (0/−1) 0.54 eV and (−1/−2) 0.05 eV below HSE06's conduction-band bottom. Not all of that study's levels are settled.", "At a charge of +1, with one unpaired electron and 65% of the atoms' spin on four W, it has 4 Se at 2.52 Å and 2 W at 2.74 Å, where W had 6 Se at 2.53 Å (of which 2 Se are now 3.13 to 3.18 Å away), and lies 0.7 Å off the site. At a charge of 0, it has 4 Se at 2.52 Å and 2 W at 2.75 Å, where W had 6 Se at 2.53 Å (of which 2 Se are now 3.13 Å away), and lies 0.7 Å off the site. At a charge of −1, with one unpaired electron and 72% of the atoms' spin on two W, it has 4 Se at 2.52 Å and 2 W at 2.76 Å, where W had 6 Se at 2.53 Å (of which 2 Se are now 3.14 Å away), and lies 0.7 Å off the site.", "At a charge of +1 a carrier has a wide orbital, which in so small a cell gains up to 0.15 eV too much by exchange with itself, so it may be bound that much less.", "The remaining notes are on the crystal's structure and ground state.", "At its size, the gap in r²SCAN+rVV10 is typically 20 to 40% too narrow, by our tests, and can be under half the real one."]}, "run_times": {"this_property": ["Our DFT code, r²SCAN DFPT permittivity and Born charges with their ground state (6 atoms, 300 k-points, further k-points of its own for the field's response): 19 s on 16 vCPUs (AMD EPYC).", "Our DFT code, RPA@r²SCAN dielectric matrix at one q-point with its ground state (6 atoms, 9 k-points, 1,112 empty bands, 150 eV screening cutoff): 36 s on 16 vCPUs (AMD EPYC).", "Our DFT code, DD-RSH-CAM single point (6 atoms, 128 k-points): 25 s on 16 vCPUs (AMD EPYC).", "Our DFT code, DD-RSH-CAM's screened stand-in single point with band energies (6 atoms, 128 k-points, bands at 2 k-points): 67 s on 16 vCPUs (AMD EPYC).", "Our DFT code, r²SCAN single point, 2 runs (6 atoms): 7 s (98 k-points) and 10 s (363 k-points) on 4 vCPUs (AMD EPYC).", "Our DFT code, r²SCAN single point with band energies, 3 runs (6 atoms): from 7 s (98 k-points, bands at 70 k-points) to 16 s (98 k-points, bands at 18 k-points) on 4 vCPUs, summing to 30 s.", "Our DFT code, HSE06 single point with band energies (6 atoms, 128 k-points, bands at 2 k-points): 35 s on 16 vCPUs (AMD EPYC).", "Our DFT code, r²SCAN DFPT Γ-point phonons, permittivity and Born charges with their ground state (6 atoms, 300 k-points, further k-points of its own for the field's response): 34 s on 16 vCPUs (AMD EPYC).", "pydefect, finite-size charge corrections, 20 runs: 2 to 3 s each on 4 vCPUs (AMD EPYC), summing to 51 s.", "Its runs, timed or not, include those on the perfect crystal, and the semilocal search for the defect's structures."]}}